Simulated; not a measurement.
{"formula": "C13H12Br2N2Zn", "space_group": "P-1", "property": "refractive index and optical absorption", "method": {"name": "r²SCAN+rVV10 by independent particles, moved to HSE06's gap, without excitons, local fields, phonons or spin–orbit coupling", "program": "dft", "known_error": "In our tests on three crystals of molecules or rare-gas atoms the refractive index was 6 to 9% too high, partly because their relaxed cells are denser than the measured ones."}, "notes": ["Local fields, which are strong in a molecule or a molecular ion, would lower the index most along its bonds, and can halve the birefringence.", "The onsets rest on HSE06's gap, which is too narrow in such crystals, and leave out excitons, which lower a real edge and so take back much of that error, or reverse it. In our two tests, that gap lay 0.3 and 0.4 eV above the measured edge of absorption."], "caution": "The crystal's structure or ground state is in some doubt; see the notes after the results.", "structure": {"cell": {"a": 7.184, "b": 7.645, "c": 13.947, "alpha": 83.8, "beta": 88.67, "gamma": 63.84}, "sites": [["N", "2i", 0.1788, 0.1059, 0.3966], ["N", "2i", 0.2413, 0.0677, 0.2072], ["H", "2i", 0.04, 0.2746, 0.5072], ["H", "2i", 0.0861, 0.4696, 0.1055], ["H", "2i", 0.2314, 1.0077, 0.6368], ["H", "2i", 0.2589, 0.7237, 0.9553], ["H", "2i", 0.2464, 0.7615, 0.1301], ["H", "2i", 0.2541, -0.0125, 0.8365], ["H", "2i", 0.2451, 0.2886, 0.8908], ["H", "2i", 0.2478, 0.4734, 0.0095], ["H", "2i", 0.3574, 0.3525, 0.1241], ["H", "2i", 0.4395, 0.7723, 0.245], ["H", "2i", 0.4545, 0.3614, 0.5854], ["H", "2i", 0.4943, 0.6842, 0.5914], ["Zn", "2i", 0.0536, 0.3084, 0.2783], ["C", "2i", 0.1516, 0.1312, 0.4897], ["C", "2i", 0.2566, 0.8538, 0.9801], ["C", "2i", 0.2524, 0.8742, 0.0775], ["C", "2i", 0.2528, 0.0035, 0.9129], ["C", "2i", 0.2445, 0.046, 0.1081], ["C", "2i", 0.2383, 0.1993, 0.0409], ["C", "2i", 0.2445, 0.1734, 0.9434], ["C", "2i", 0.2329, 0.3823, 0.072], ["C", "2i", 0.2607, 0.9818, 0.5619], ["C", "2i", 0.3174, 0.9313, 0.3708], ["C", "2i", 0.3391, 0.9152, 0.268], ["C", "2i", 0.4051, 0.8016, 0.5361], ["C", "2i", 0.4341, 0.7755, 0.439], ["Br", "2i", 0.1094, 0.5793, 0.3105], ["Br", "2i", 0.2922, 0.6072, 0.765]], "relaxed_in": "r²SCAN+rVV10", "starting_structure": "a measured one from the Crystallography Open Database"}, "values": {"refractive_index_at_long_wavelengths": 1.9, "electronic_permittivity": 3.6, "refractive_index_at_589_nm": 2.07, "refractive_index_at_589_nm_by_polarisation": {"at 7° from a": 1.7, "at 20° from b": 1.92, "nearly perpendicular to the ab plane": 2.51}, "birefringence_at_long_wavelengths": 0.487, "birefringence_at_589_nm": 0.813, "abbe_number": null, "onset_of_direct_absorption_at_1_per_μm_eV": 2.55, "onset_above_band_gap_eV": 0.05, "onset_of_direct_absorption_at_10_per_μm_eV": 2.58, "direct_absorption_at_589_nm_per_μm": 0, "efficiency_of_an_ideal_solar_cell_0.5_μm_thick_by_direct_absorption_percent": 11.3}, "ground_state": {"method": "r²SCAN+rVV10", "program": "dft", "energy_above_hull_meV_per_atom": 185, "magnetic_order": "none"}, "notes_on_the_results": {"notes": ["Every transition is moved up by 0.64 eV, which makes the least direct gap 2.55 eV, as in HSE06. The band gap in HSE06 is 2.50 eV, and without phonons nothing is absorbed between the two.", "The transition across r²SCAN+rVV10's least direct gap, at Γ, is weak: its Kane energy 2|p|²/m is 0.92 eV, as a mean over polarisations. The first transition at that point whose mean Kane energy is 1 eV or more lies 1.80 eV higher. But absorption is strong just above that gap, so the transition across the least direct gap doesn't describe the edge.", "Some polarisation reaches 1 per μm at 2.55 eV, and each has done so by 3.02 eV. But they don't all reach it at once until 3.29 eV.", "Up to 10 eV, the mean ε₂, smoothed by 0.1 eV, has 6 peaks, of which the lowest in energy and the most prominent are 2.6 at 2.7 eV, 1.3 at 4.3 eV, 3.5 at 5.9 eV and 3.1 at 6.7 eV.", "The mean index rises by 0.6455 from 656 to 486 nm, for an Abbe number of 1.7, which doesn't count, since the crystal absorbs at or near those wavelengths.", "Sunlight (AM1.5G) offers 6.2 mA/cm² above the band gap of 2.50 eV, of which a film 500 nm thick on a mirror, with no reflection at its front, absorbs 5.6 by direct transitions. With only the radiative loss of a perfect absorber with that gap, a film's efficiency would be 11.3%.", "The remaining notes are on the crystal's structure and ground state.", "In our tests on crystals of molecules, so narrow a gap in r²SCAN+rVV10 was typically 25 to 40% narrower than HSE06's, which may itself be too narrow."]}, "run_times": {"this_property": ["HSE06 single point with band energies (60 atoms, 18 k-points, bands at 6 k-points): 33 s on 32 vCPUs (AMD EPYC).", "r²SCAN+rVV10 single point with independent-particle optics (60 atoms, 32 k-points, 16-point k-mesh for the optics, 257 bands, k·p interpolation between the k-points): 59 s on 16 vCPUs (Intel Xeon).", "r²SCAN+rVV10 single point with independent-particle optics (60 atoms, 32 k-points, 1 k-point for the optics, 80 empty bands): 25 s on 16 vCPUs (AMD EPYC).", "Together these used 40 vCPU-minutes."]}}